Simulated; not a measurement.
{"subject": "ZnO with Mg on 2.78% of the Zn sites (1.2×10²¹ cm⁻³)", "series": ["Dopants on 2.78% of the Zn sites of ZnO (1.2×10²¹ cm⁻³)", "Mg on Zn in ZnO"], "host": {"name": "ZnO", "space_group": "P6_3mc", "conventional_vectors_ang": {"a": [3.235, 0.0, 0.0], "b": [-1.618, 2.802, 0.0], "c": [0.0, 0.0, 5.212]}, "about": "Its lattice was relaxed beforehand in our DFT code, with r²SCAN.", "conduction_edge_at": "Γ", "valence_edge_at": "Γ"}, "cell": {"about": "One neutral dopant in a periodic cell with the undoped lattice, so the dopants form an ordered array, all of them substitutional, with no pairs, clusters or compensating defects. It doesn't show whether so much can be dissolved, or how much of it would be active in a real sample. In particular, one neutral dopant can't form a negative DX centre by taking another's electron.", "formula": "Zn35O36Mg", "nearest_dopants_apart_ang": 9.7, "vectors_ang": [[9.706, 0.0, 0.0], [4.853, 8.406, 0.0], [0.0, 0.0, 10.423]]}, "structure": {"method": "r²SCAN in VASP 6.6.1 (our patched build), on a k-mesh of 3×3×3, through Γ, with our own optimiser. PBEsol first relaxed 6 starts with no symmetry in a cell of 72 atoms: the dopant on its site, with its neighbours moved out or in, with a bond broken in either of two ways, and shaken. r²SCAN then relaxed the lowest few there, each with the symmetry that it nearly had, and the best once more with no symmetry and a bond stretched. A form with less symmetry is taken only if it's lower by about 0.03 eV. In r²SCAN, a dopant whose valence differs from the replaced atom's began with a moment, and unless one is given lost it, or was lower without it. A hybrid's own relaxation, which wasn't run, might trap a carrier that this leaves free.", "site": "Zn site, beside 4 O", "point_group": "3m", "keeps_the_site's_symmetry": true, "dopant's_move_ang": 0.01, "bonds_ang": ["O 1.955", "O 1.955", "O 1.955", "O 1.963"], "the_replaced_atom's_bonds_ang": ["O 1.971", "O 1.971", "O 1.971", "O 1.978"], "atoms_near_the_dopant_ang": ["Mg 0.000 0.000 0.000", "O -1.608 -0.928 -0.614", "O 0.000 1.856 -0.614", "O 1.608 -0.928 -0.614", "O 0.000 0.000 1.963", "Zn -1.625 -0.938 -2.592", "Zn 0.000 1.876 -2.592", "Zn 1.624 -0.938 -2.592", "Zn -1.611 -0.930 2.614", "Zn 0.000 1.860 2.614", "Zn 1.610 -0.930 2.614", "O 0.000 0.000 -3.209", "Zn 1.613 2.804 0.002", "Zn -1.622 -2.799 0.002", "Zn 3.235 -0.005 0.002", "Zn 1.622 -2.799 0.002", "Zn -3.235 -0.005 0.002", "Zn -1.613 2.804 0.002", "O 3.234 1.867 -0.622", "O 0.000 -3.734 -0.622", "O -3.234 1.867 -0.622", "O 3.234 -0.001 1.984", "O 1.616 2.801 1.984", "O -1.618 -2.800 1.984", "O 1.618 -2.800 1.984", "O -3.234 -0.001 1.984", "O -1.616 2.801 1.984"]}, "lattice_strain": {"method": "r²SCAN in VASP 6.6.1 (our patched build): the doped cell's stress, less the undoped cell's and corrected for the plane waves' cutoff and the forces left on its atoms, over the host's stiffness. This is the strain that would free the cell, to first order, averaged over the dopant's orientations. It includes the free carriers' own effect. The bands below are at the undoped lattice, and the gap's further change is the undoped host's under this strain, in r²SCAN.", "known_error": "Against measured lattices, for 17 dopants in Si, Ge, diamond, GaAs, GaSb and two oxides, the median error in the strain over the dopants' density was 0.25 Å³, or 9%, with every sign right, which passed our check. In those oxides, Nb's in SrTiO₃ was 1% too large, and Sn's in In₂O₃ 37% too small. It has no layered host.", "mean_linear_strain_percent": -0.012, "by_axis_percent": {"across c": 0.017, "along c": -0.069}, "linear_strain_over_the_dopants'_density_ang3": -0.1, "gap's_further_change_eV": 0.002}, "bands": {"method": "Each method is a self-consistent run in VASP 6.6.1 (our patched build) on the structure above, with a Gaussian smearing of 0.08 eV and no spin–orbit coupling. Our own script unfolds its orbitals by projecting them on the host's Bloch states. A doped cell's band edge is where most of the weight of the host's edge state has gone, so the dopant's own states may lie in the gap beyond it. Where the dopant splits degenerate states, an edge or valley is the mean of those that fold onto one k-point of the cell. Changes are from the same cell with no dopant, and an edge's own shift is against the mean potential at the cores of the host's atoms beyond the dopant's neighbours. A share on an atom is that of the weight within all the atoms' spheres. Carriers count as free where over half of their orbital (or 35%, if that gives a whole number of them) lies on the host's few states nearest the edge, or nearly all on its nearest dozen, and the edge itself holds some. Two filled orbitals that share one such state evenly count as one. The plane waves reach 430 eV, with the PAW files Mg_GW, O_GW and Zn_GW. The array folds host states near the conduction edge onto each other, and the dopant's self-consistent potential mixes them. The scattering potential is the root-mean-square matrix element between those that first become nearly level, about 1.05 eV from the edge and 0.60 Å⁻¹ apart, times the cell's volume. Where a second band is nearly level at the same wavevector, the mean includes the element with it too, which may be zero by symmetry. In the Born approximation the rate of scattering between them goes as its square. It isn't a mobility, and says nothing of scattering between other states. It's left out where the dopant mixes them strongly with further levels.", "known_error": "For 11 isovalent dopants in tetrahedral hosts and In₂O₃, HSE06's change of gap, with the lattice free, always had the measured sign, and a median error of 0.02 eV, or 18% (15 to 34% in the meta-GGAs). It missed our check on the differences between one host's dopants. In our tests on F in ZnO and Al in Si, a cutoff of 620 eV with finer grids moved the meta-GGAs' change of gap, Fermi level and mass by at most 1%. For Al in 54 atoms of Si, a finer k-mesh moved HSE06's by 3%, 1% and under 1%. The array's shape matters. For 147 dopants in two shapes of cell, scaled to one concentration, r²SCAN's change of gap differed by a median of 0.012 eV (28% of it), and for one in ten by over 0.04 eV, or more than its own size.", "HSE06, a screened hybrid": {"k_mesh": "2×2×2, shifted off Γ", "spin": "It was run without spin.", "outcome": "It gives no free carriers.", "undoped_gap_eV": 2.514, "gap_change_eV": 0.062, "conduction_edge": {"shift_eV": 0.037, "weight_kept_percent": 100, "on_the_dopant_percent": 0.6}, "valence_edge": {"shift_eV": -0.025, "weight_kept_percent": 98, "on_the_dopant_percent": 0.1}, "gap_between_the_cell's_filled_and_empty_bands_at_the_k_points_run_eV": 2.575, "conduction_band_at_the_level_that_one_electron_for_each_dopant_would_reach": {"slope_over_the_undoped_band's": 1.0, "with_only_the_seven_nearest_put_down_to_the_array": 1.0, "with_the_array's_own_slowing": 0.99, "weight_kept_percent": 99, "on_the_dopant_percent": 0.4, "on_the_replaced_atom_when_undoped_percent": 1.3}, "scattering_potential_for_electrons_eV_ang3": 23.0}, "r²SCAN, a meta-GGA": {"k_mesh": "4×4×4, shifted off Γ", "spin": "It was run without spin.", "outcome": "It gives no free carriers.", "undoped_gap_eV": 1.232, "gap_change_eV": 0.065, "conduction_edge": {"shift_eV": 0.04, "weight_kept_percent": 100, "on_the_dopant_percent": 0.6}, "valence_edge": {"shift_eV": -0.025, "weight_kept_percent": 98, "on_the_dopant_percent": 0.0}, "gap_between_the_cell's_filled_and_empty_bands_at_the_k_points_run_eV": 1.298, "conduction_band_at_the_level_that_one_electron_for_each_dopant_would_reach": {"slope_over_the_undoped_band's": 1.0, "with_only_the_seven_nearest_put_down_to_the_array": 1.0, "with_the_array's_own_slowing": 1.0, "weight_kept_percent": 99, "on_the_dopant_percent": 0.3, "on_the_replaced_atom_when_undoped_percent": 1.2}, "scattering_potential_for_electrons_eV_ang3": 24.0}, "LAK, a meta-GGA made for gaps and bonding": {"k_mesh": "4×4×4, shifted off Γ", "spin": "It was run without spin.", "outcome": "It gives no free carriers.", "undoped_gap_eV": 1.465, "gap_change_eV": 0.063, "conduction_edge": {"shift_eV": 0.037, "weight_kept_percent": 100, "on_the_dopant_percent": 0.6}, "valence_edge": {"shift_eV": -0.026, "weight_kept_percent": 97, "on_the_dopant_percent": 0.0}, "gap_between_the_cell's_filled_and_empty_bands_at_the_k_points_run_eV": 1.527, "conduction_band_at_the_level_that_one_electron_for_each_dopant_would_reach": {"slope_over_the_undoped_band's": 1.0, "with_only_the_seven_nearest_put_down_to_the_array": 1.0, "with_the_array's_own_slowing": 1.0, "weight_kept_percent": 99, "on_the_dopant_percent": 0.3, "on_the_replaced_atom_when_undoped_percent": 1.2}, "scattering_potential_for_electrons_eV_ang3": 23.0}, "no_result": {"TASK": "The electrons didn't stay self-consistent in TASK once further k-points were added."}, "agreement": "The methods agree on the number of free carriers. At the undoped lattice the gap widens in HSE06, r²SCAN and LAK."}, "run_times": ["PBEsol relaxation of a doped cell in VASP, 6 runs (72 atoms): 500 to 748 s each on 8 vCPUs (AMD EPYC, Intel Xeon).", "r²SCAN relaxation of a doped cell in VASP, 2 runs (72 atoms): 1,693 to 1,856 s each on 32 vCPUs (AMD EPYC).", "r²SCAN stress of the doped cell in VASP (72 atoms): 1,278 s on 16 vCPUs (AMD EPYC).", "r²SCAN stress of the undoped cell in VASP (72 atoms): 1,327 s on 16 vCPUs (AMD EPYC).", "r²SCAN bands of the doped cell in VASP (72 atoms): 790 s on 32 vCPUs (AMD EPYC).", "r²SCAN bands of the undoped cell in VASP (72 atoms): 397 s on 32 vCPUs (AMD EPYC).", "the doped cell's bands in VASP, with no result, 2 runs: 2,173 to 2,595 s each on 32 vCPUs (AMD EPYC, Intel Xeon).", "LAK bands of the doped cell in VASP (72 atoms): 740 s on 32 vCPUs (AMD EPYC).", "LAK bands of the undoped cell in VASP (72 atoms): 556 s on 32 vCPUs (AMD EPYC).", "HSE06 bands of the doped cell in VASP (72 atoms): 4,223 s on 32 vCPUs (AMD EPYC).", "HSE06 bands of the undoped cell in VASP (72 atoms): 3,887 s on 32 vCPUs (Intel Xeon)."]}